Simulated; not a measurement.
{"formula": "Mg5AuIn2", "space_group": "Pbam", "property": "Bader charges", "method": {"name": "r²SCAN, with Bader's analysis of the density", "program": "our DFT code", "known_error": "In our tests on over 100 crystals, our DFT code's and VASP's mean charges of an element differed by 0.01 e in the median, and by about 0.3 e at most, in perchlorates, where our DFT code's match a calculation with all the electrons."}, "notes": ["Sites are numbered by element in the order of the structure's list, and are given only where an element's atoms differ by 0.05 e or more.", "A Bader charge is not an oxidation state: in a salt it's usually smaller, and in an alloy it also counts how the atoms share the space.", "Our own script averages the atoms' charges, and gives any maximum of the density on a bond between two like atoms of a non-metal or metalloid to those atoms.", "Electrons between the atoms, as in an electride, count as an atom's unless the density has a maximum there.", "The values leave out spin–orbit coupling."], "values": {"mean_charges_e": {"Mg": 1.46, "Au": -2.79, "In": -2.25}, "charges_of_unlike_sites_e": {"Mg1": 1.48, "Mg2": 1.42, "Mg3": 1.49}, "mean_basin_volumes_Å3": {"Mg": 7.7, "Au": 42.4, "In": 44.3}}, "structure": {"cell": {"a": 6.101, "b": 11.98, "c": 4.639}, "sites": [["Mg", "2a", 0, 0, 0], ["Mg", "4g", 0.0913, 0.2695, 0], ["Mg", "4h", 0.1679, 0.5982, 0.5], ["Au", "2c", 0, 0.5, 0], ["In", "4h", 0.1497, 0.8539, 0.5]], "relaxed_in": "r²SCAN", "starting_structure": "a calculated one from the Alexandria database"}, "ground_state": {"method": "r²SCAN", "program": "our DFT code", "energy_above_hull_meV_per_atom": 39, "magnetic_order": "none"}, "run_times": {"this_property": ["Our DFT code, r²SCAN single point with Bader charges (16 atoms, 252 k-points): 13 s on 16 vCPUs (AMD EPYC)."]}}